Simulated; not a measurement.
{"formula": "ZrSn2O6", "space_group": "P-31m", "property": "phonon spectrum", "method": {"name": "harmonic phonons by finite displacements in r²SCAN", "program": "The DFT code for the forces and phonopy 4.13 for the interpolation, with our own scripts for the force constants and sums", "known_error": "In our tests of r²SCAN on insulators without moments, the highest optical frequency at Γ, without any longitudinal shift, was typically 1.3% from the measured one (91 crystals) and the entropy at 298 K 1.2% (62), with nine in ten within about 6 and 4%, but one soft polar mode was 30% too low."}, "notes": ["The force constants are from frozen waves at 8 distinct wavevectors, on a superlattice that is at least 13 Å across.", "The LO–TO splitting is from Born charges and ε∞ found by perturbation theory with r²SCAN.", "The sums over the modes are given whether or not the crystal survives to each temperature, and leave out anharmonicity and thermal expansion.", "An instability between the calculated wavevectors could be missed, as could a weak one to a uniform strain.", "The Debye temperature is that of a Debye spectrum with the same mean frequency, and can lie far from the usual one, which rests on the sound waves.", "The dispersion's lines are in the reciprocal axes of the conventional cell, and run from Γ up to the wave that doubles the primitive cell. A point with * is interpolated, which is least sure for the lowest branches, and can make a real mode imaginary. At ζ = 0 the longitudinal modes have their shift for that direction.", "The values leave out spin–orbit coupling.", "The remaining notes are on the crystal's structure and ground state.", "The gap in r²SCAN is typically 20 to 30% too narrow, by our tests."], "values": {"has_imaginary_modes": false, "highest_frequency_cm-1": 728, "optical_frequencies_at_gamma_cm-1": [106, 202, 220, 220, 254, 254, 290, 290, 315, 320, 320, 416, 432, 463, 463, 466, 466, 490, 490, 497, 581, 600, 600, 715], "frequencies_at_zone_boundary_cm-1": {"L": [70, 109, 142, 151, 174, 183, 213, 256, 260, 289, 292, 306, 338, 341, 411, 430, 435, 443, 454, 502, 508, 514, 538, 552, 643, 668, 721], "M": [106, 118, 140, 145, 146, 202, 221, 237, 257, 270, 306, 308, 327, 358, 399, 421, 440, 460, 493, 521, 527, 530, 533, 566, 636, 675, 718], "A": [131, 132, 132, 160, 168, 168, 216, 216, 248, 300, 300, 328, 328, 361, 383, 407, 407, 477, 477, 519, 519, 520, 565, 604, 604, 698, 722]}, "dispersion_cm-1": {"(ζ, 0, 0)": {"ζ = 0": [0, 0, 0, 106, 202, 220, 237, 254, 254, 290, 315, 320, 320, 355, 416, 432, 463, 466, 466, 489, 490, 497, 581, 600, 600, 702, 715], "ζ = 1/4*": [68, 77, 113, 130, 187, 190, 205, 258, 266, 291, 304, 311, 326, 365, 402, 427, 453, 463, 472, 498, 506, 521, 560, 587, 619, 692, 715], "ζ = 1/2": [106, 118, 140, 145, 146, 202, 221, 237, 257, 270, 306, 308, 327, 358, 399, 421, 440, 460, 493, 521, 527, 530, 533, 566, 636, 675, 718]}, "(ζ, ζ, 0)": {"ζ = 0": [0, 0, 0, 106, 202, 220, 237, 254, 254, 290, 315, 320, 320, 355, 416, 432, 463, 466, 466, 489, 490, 497, 581, 600, 600, 702, 715], "ζ = 1/3*": [101, 130, 130, 140, 140, 191, 250, 257, 257, 271, 271, 316, 345, 345, 400, 405, 464, 464, 493, 516, 516, 520, 546, 546, 659, 659, 721], "ζ = 1/2": [106, 118, 140, 145, 146, 202, 221, 237, 257, 270, 306, 308, 327, 358, 399, 421, 440, 460, 493, 521, 527, 530, 533, 566, 636, 675, 718]}, "(0, 0, ζ)": {"ζ = 0": [0, 0, 0, 106, 220, 220, 254, 254, 260, 290, 290, 315, 320, 320, 416, 463, 463, 466, 466, 490, 490, 497, 581, 600, 600, 712, 715], "ζ = 1/4*": [80, 80, 104, 118, 202, 202, 236, 236, 261, 293, 293, 326, 326, 328, 407, 423, 423, 483, 483, 504, 504, 507, 575, 602, 602, 701, 722], "ζ = 1/2": [131, 132, 132, 160, 168, 168, 216, 216, 248, 300, 300, 328, 328, 361, 383, 407, 407, 477, 477, 519, 519, 520, 565, 604, 604, 698, 722]}}, "density_of_states": {"bin_width_cm-1": 40, "percent_of_modes": [0, 1, 8, 6, 6, 6, 7, 9, 8, 2, 7, 9, 10, 6, 3, 3, 3, 3, 2]}, "mean_frequency_cm-1": 371, "mean_frequency_by_element_cm-1": {"Zr": 209, "Sn": 214, "O": 449}, "debye_temperature_of_the_mean_frequency_K": 711, "widest_gap_cm-1": 0, "zero_point_energy_meV_per_atom": 68.9, "vibrational_free_energy_meV_per_atom": {"50 K": 69, "100 K": 68, "200 K": 60, "298 K": 46, "600 K": -35, "1000 K": -196}, "vibrational_entropy_J_per_K_mol_atoms": {"50 K": 0.8, "100 K": 3.7, "200 K": 10.9, "298 K": 17.6, "600 K": 32.5, "1000 K": 44.6}, "isochoric_heat_capacity_J_per_K_mol_atoms": {"50 K": 2.1, "100 K": 6.7, "200 K": 14.5, "298 K": 18.8, "600 K": 23.1, "1000 K": 24.2}, "isochoric_specific_heat_at_298_K_J_per_g_K": 0.399, "mean_on_site_force_constant_N_per_m": {"Zr": 281, "Sn": 433, "O": 211}, "rms_displacement_along_one_axis_at_298_K_Å": {"Zr": 0.058, "Sn": 0.057, "O": 0.071}, "rms_displacement_along_one_axis_at_0_K_Å": {"Zr": 0.032, "Sn": 0.03, "O": 0.053}, "rms_displacement_by_axis_at_298_K_Å": {"Zr": {"c": 0.055, "perpendicular to c": 0.059}, "Sn": {"c": 0.066, "perpendicular to c": 0.052}, "O": {"c": 0.073, "perpendicular to c": 0.07}}}, "structure": {"cell": {"a": 5.266, "c": 4.579}, "sites": [["Zr", "1a", 0, 0, 0], ["Sn", "2d", "1/3", "2/3", 0.5], ["O", "6k", 0.3358, 0, 0.2594]], "relaxed_in": "r²SCAN", "starting_structure": "a calculated one from the Alexandria database"}, "ground_state": {"method": "r²SCAN", "program": "dft", "energy_above_hull_meV_per_atom": 99, "magnetic_order": "none"}, "notes_on_the_results": {"notes": ["The optical frequencies at Γ are without the shift of the longitudinal modes, which takes none above the highest.", "The zone's boundary is listed only where a wave doubles the cell. The softest mode there has 59% of its kinetic energy on Sn and 32% on Zr. Zr moves furthest.", "The spectrum has no gap wider than 6 cm⁻¹."]}, "run_times": {"this_property": ["r²SCAN single point, 35 runs: from 9 s (9 atoms, 96 k-points) to 42 s (27 atoms, 32 k-points) on 4 vCPUs (AMD EPYC), summing to 14 min.", "r²SCAN single point, 19 runs (54 atoms, 16 k-points): 19 to 31 s each on 16 vCPUs (AMD EPYC), summing to 7.6 min.", "r²SCAN DFPT permittivity and Born charges with their ground state (9 atoms, 96 k-points, further k-points of its own for the field's response): 19 s on 4 vCPUs (Intel Xeon 6975P-C).", "phonopy, phonon spectrum and thermal properties from given force constants (9 atoms): 4 s on 4 vCPUs (AMD EPYC).", "phonopy, phonon density of states from given force constants (9 atoms): 3 s on 4 vCPUs (AMD EPYC).", "phonopy, phonon dispersion from given force constants (9 atoms): 2 s on 4 vCPUs (AMD EPYC).", "Together these used 3.0 vCPU-hours."]}}